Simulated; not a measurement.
{"molecule": "TiF4(SMe2)", "what": "How (dimethyl sulfide)tetrafluorotitanium ionises, takes up an electron and breaks into ions, in the gas", "formula": "C2H6F4STi", "ligands": {"SMe2": "dimethyl sulfide"}, "about": "Each species is calculated as one molecule in vacuum, in its lowest form found. Molecules are chosen to fill series, and some have never been made.", "series": ["The ions of MF4(SMe2), in the gas", "The ions of Ti(SMe2)X4, in the gas", "The ions of TiF4L (L neutral), in the gas", "Ions by the loss of F from MF4(SMe2), in the gas", "Ions by the loss of X from Ti(SMe2)X4, in the gas", "Ions by the loss of F from TiF4L (L neutral), in the gas", "Ions by the loss of SMe2 from MF4(SMe2), in the gas", "Ions by the loss of SMe2 from Ti(SMe2)X4, in the gas", "Ions by the loss of L from TiF4L (L neutral), in the gas"], "method": {"program": "PySCF 2.15.1, with density fitting. Our own code converges most of its orbitals, by direct minimisation, moves the atoms, and does some of its sums in a faster order.", "structures": "Relaxed in ωB97X-D3(BJ) and def2-TZVP (def2-SVP on C and H past 12 atoms), with core potentials beyond Kr, and with diffuse s and p functions for an anion. Differences of its forces gave the harmonic vibrations. Hirshfeld's charges and spins rest on spherical, spin-restricted Hartree–Fock atoms in their ground configurations, with fractional fillings.", "search": "A neutral's shapes, conformers and spins were searched with the learned potential OrbMol-v2, and then with DFT. Each ion was relaxed in its likely spins, first in def2-SVP, from the neutral's structure, from forms that the potential proposed and, with up to 8 atoms, from stretched and bent ones. It's the lowest form that any start reached, even if its bonds changed. Other isomers weren't searched for, and may lie lower. For TiF4(SMe2)⁻ and TiF3(SMe2)⁻, a low form with other bonds that the search had passed over was then tried in ωB97M-V. DFT then also relaxed TiF3(SMe2)⁻ from the potential's forms with an S–C bond of the dimethyl sulfide broken. No neutral had such a start, so an affinity to one of those forms includes the energy of its change of bonds. Whatever its spin, such a further form is given only if, with the shared terms, it's over 0.05 eV below the first in ωB97M-V, and below it in another functional too.", "energies": "Differences of single points on those structures, with all electrons and scalar relativity (X2C), in x2c-TZVPPall with diffuse s, p and d functions (on H, x2c-TZVPall with a diffuse s). Each electronic state is the lowest found in ωB97X-D3(BJ), and the other methods start from it. Open shells are unrestricted, and so is a singlet where that was found to lower it. The main method is ωB97M-V, whose VV10 term is added after convergence, and B2GP-PLYP is a double hybrid. Each species has the spin that is lowest in ωB97M-V, unless all three other functionals put another lower. PBE0, and r²SCAN more so, tend to spread a hole or an extra electron too widely, which makes such ions too stable. An anion counts only if it holds its electron, in ωB97M-V and at its own structure, since the energy of one that doesn't depends on the basis.", "shared_terms": "Every method's value includes the same spin–orbit shift, from two-component X2C with Boettger's screening, in a split-valence basis, with 30% exact and 70% non-collinear Slater exchange, whose spin part is scaled where a transition metal's spin would otherwise change. In tests that scaling itself lowered a state by up to 0.14 eV (2% of an ionisation energy), and which states had it isn't recorded. The shift can also miss much of a degenerate level's lowering, which matters most in small radicals of heavy metals. Adiabatic values and thresholds are for 0 K, with the same unscaled zero-point energies. Vertical ones have none. An affinity is positive where the anion lies below the neutral.", "neutrals_whose_search_was_refined_in_PBE0-D3(BJ)_in_dft": ["TiF4(SMe2)", "TiF4", "Me2S"]}, "checks_against_measurements": ["On 24 measured vertical ionisation energies of transition metals' compounds (d⁰ and d¹⁰ halides and oxides, metallocenes and two carbonyls), ωB97M-V is off by a mean of 0.22 eV (2.3%), which passes the limit of 5% that was set beforehand, as do its trends. It had no case like this one, so this counts as unchecked.", "On 23 measured adiabatic ionisation energies of transition metals' compounds (small oxides, carbonyls, Cp compounds and three monofluorides), ωB97M-V is off by a mean of 0.22 eV (2.9%), which passes the limit of 5% that was set beforehand, as do its trends. It had no case like this one, so this counts as unchecked.", "On 36 measured adiabatic electron affinities of transition metals' compounds (mostly oxides and carbonyls, with only two halides), ωB97M-V is off by a mean of 0.20 eV (9.8%), which passes the limit of 12% that was set beforehand, as do its trends. It had no case like this one, so this counts as unchecked.", "On 14 measured vertical detachment energies (two thirds of them of metal halides' closed-shell anions), ωB97M-V is off by a mean of 0.13 eV (2.7%), but that is too few to judge. It gave no value for 1 more. Its mean signed error is -2.0%, and its largest is 0.22 eV. Its differences between related molecules are 17% off, and 5 of the 5 that are clearly not zero have the right sign. The other methods' mean errors are PBE0-D3(BJ) 11.1% on 14, r²SCAN-D4 15.0% on 14, B2GP-PLYP-D3(BJ) 5.4% on 14, CCSD(T) 1.2% on 14.", "On 16 measured thresholds of dissociative ionisation (of halomethanes, three hydrides and three carbonyls), ωB97M-V is off by a mean of 0.25 eV (2.1%), which passes the limit of 3% that was set beforehand, as do its trends. It had no case like this one, so this counts as unchecked.", "Vertical affinities and the other thresholds have no check of their own."], "check_of_the_search": "120 of these molecules, of up to 25 atoms, were drawn at random and calculated again from other starts, with twice the search. Of 63 main-group ones, 59 kept their ionisation energies and adiabatic affinity within 0.05 eV (about 0.5% of an ionisation energy), and in 1 a value changed by over 0.2 eV or only one search found the ion. Of 57 with a transition metal, 54 kept their ionisation energies and adiabatic affinity within 0.05 eV (about 0.5% of an ionisation energy), and in none a value changed by over 0.2 eV or only one search found the ion.", "check_in_a_second_code": "Psi4 1.11 repeated ωB97M-V's single points for 56 small molecules drawn at random, from its own first guess and with no search for the electronic state. Of 99 adiabatic ionisation energies and affinities, 88 agree within 0.02 eV (about 0.2% of an ionisation energy, or 1% of an affinity), and 9 differ by over 0.1 eV. In 8 of those Psi4's total energies are the higher, as they would be if it stopped in a higher state. The median difference is 0.3 meV. ", "doubts": ["For 53 smaller compounds of Ti(IV), ωB97M-V's adiabatic affinities were a median 0.24 eV (14%) above CCSD(T)'s, its covalent bond energies 0.31 eV (8%) below, and its thresholds of attachment 0.37 eV (15%) below. The double hybrid's medians were within about 0.1 eV."], "ionisation": {"vertical_ionisation_energy": {"eV": {"ωB97M-V": 10.06, "PBE0-D3(BJ)": 9.92, "r²SCAN-D4": 9.74, "B2GP-PLYP-D3(BJ)": 10.02}, "agreement": "They agree on its sign, and span 0.32 eV (3% of ωB97M-V's).", "of_which_eV": {"spin–orbit": 0.0}}, "adiabatic_ionisation_energy": {"the_ion_is": "loosely held pieces", "eV": {"ωB97M-V": 8.85, "PBE0-D3(BJ)": 8.75, "r²SCAN-D4": 8.71, "B2GP-PLYP-D3(BJ)": 8.87}, "agreement": "They agree on its sign, and span 0.16 eV (2% of ωB97M-V's).", "of_which_eV": {"zero-point": -0.06, "spin–orbit": 0.0}}, "the_ion's_relaxation_from_the_neutral's_structure_in_ωB97M-V_eV": -1.14, "the_orbital_that_is_emptied_in_ωB97M-V": {"percent_on": {"S 3p": 77, "H 1s": 10, "F 2p": 6}, "rms_radius_Å": 1.7, "without_that_electron_it_is_a": "doublet"}, "notes": ["TiF4(SMe2)⁺ has 1 stretched or broken Ti–S bond (4.54 Å). Without the long bond, its pieces are TiF4 (Hirshfeld charge +0.07) and C2H6S (Hirshfeld charge +0.93).", "A spectrum is unlikely to show the adiabatic value, since that form is so unlike the neutral, and a barrier may lie between them."]}, "attachment": {"vertical_electron_affinity": {"eV": {"ωB97M-V": 0.56, "PBE0-D3(BJ)": 0.47, "r²SCAN-D4": 0.38, "B2GP-PLYP-D3(BJ)": 0.42}, "agreement": "They agree on its sign, and span 0.18 eV (32% of ωB97M-V's).", "of_which_eV": {"spin–orbit": 0.01}}, "adiabatic_electron_affinity": {"the_ion_is": "loosely held pieces", "eV": {"ωB97M-V": 1.56, "PBE0-D3(BJ)": 1.35, "r²SCAN-D4": 0.91, "B2GP-PLYP-D3(BJ)": 1.35}, "agreement": "They agree on its sign, and span 0.65 eV (42% of ωB97M-V's).", "of_which_eV": {"zero-point": 0.08, "spin–orbit": 0.0}}, "anion's_vertical_detachment_energy": {"the_ion_is": "loosely held pieces", "eV": {"ωB97M-V": 3.01, "PBE0-D3(BJ)": 2.85, "r²SCAN-D4": 2.3, "B2GP-PLYP-D3(BJ)": 2.83}, "agreement": "They agree on its sign, and span 0.71 eV (24% of ωB97M-V's).", "of_which_eV": {"spin–orbit": 0.0}}, "the_ion's_relaxation_from_the_neutral's_structure_in_ωB97M-V_eV": -0.92, "the_extra_electron's_orbital_in_the_relaxed_anion_in_ωB97M-V": {"percent_on": {"Ti 3d": 74, "F 2p": 14, "beyond the free atoms' filled and partly filled shells": 9}, "rms_radius_Å": 1.1, "without_that_electron_it_is_a": "singlet"}, "notes": ["TiF4(SMe2)⁻ has 1 stretched or broken Ti–S bond (4.64 Å). Without the long bond, its pieces are TiF4 (Hirshfeld charge -0.93) and C2H6S (Hirshfeld charge -0.07).", "A spectrum is unlikely to show the adiabatic value, since that form is so unlike the neutral, and a barrier may lie between them.", "In ωB97M-V a doublet form of TiF4(SMe2)⁻ with the neutral's bonds lies 0.05 eV higher at 0 K, and gives an affinity of 1.51 eV."]}, "breaking": {"a_threshold_is": "The least energy that an electron has to bring, for two parts at rest in their lowest forms. An ion can appear later than that, since no barrier or rate of breaking is calculated, and attachment happens only at the molecule's resonances, which aren't calculated either. A negative threshold means that the step gives out energy. To break a bond into neutrals or an ion pair, an electron usually has to excite the molecule first, which can take several eV more than the energy given. Only the breaks that are listed were calculated, and another, such as one within a ligand or the loss of H2 or HX, may need less.", "breaks": [{"parts": [{"species": "TiF3(SMe2)", "name": "(dimethyl sulfide)trifluorotitanium", "spins": {"TiF3(SMe2)": "doublet", "TiF3(SMe2)⁺": "singlet", "TiF3(SMe2)⁻": "singlet"}, "in_ωB97M-V_eV": {"adiabatic ionisation energy": 7.12, "adiabatic electron affinity, to TiF3(SMe2)⁻ (rearranged)": 2.3}, "notes": ["TiF3(SMe2)⁻ has 1 stretched or broken C–S bond (3.85 Å) and 1 new Ti–C contact at a bonding distance (2.10 Å).", "In ωB97M-V a singlet form of TiF3(SMe2)⁻ with its dimethyl sulfide whole, in loosely held pieces, lies 1.76 eV higher at 0 K, and gives an affinity of 0.54 eV. In the search's def2-SVP, the lowest form with the neutral's bonds is a triplet 1.7 eV above the lowest of all, and may not be a minimum."]}, {"species": "F", "name": "fluorine atom", "spins": {"F": "doublet", "F⁺": "triplet", "F⁻": "singlet"}, "in_ωB97M-V_eV": {"adiabatic ionisation energy": 17.43, "adiabatic electron affinity": 3.34}}], "thresholds": [{"bond dissociation energy at 0 K": "TiF4(SMe2) → TiF3(SMe2) + F", "eV": {"ωB97M-V": 5.27, "PBE0-D3(BJ)": 5.3, "r²SCAN-D4": 5.84, "B2GP-PLYP-D3(BJ)": 5.42}, "agreement": "They agree on its sign, and span 0.57 eV (11% of ωB97M-V's).", "of_which_eV": {"zero-point": -0.1, "spin–orbit": 0.0}}, {"dissociative ionisation": "e⁻ + TiF4(SMe2) → TiF3(SMe2)⁺ + F + 2 e⁻", "eV": {"ωB97M-V": 12.39, "PBE0-D3(BJ)": 12.21, "r²SCAN-D4": 12.37, "B2GP-PLYP-D3(BJ)": 12.33}, "agreement": "They agree on its sign, and span 0.18 eV (1% of ωB97M-V's).", "of_which_eV": {"zero-point": -0.06, "spin–orbit": 0.0}, "dissociation_energy_of_TiF4(SMe2)⁺_into_these_in_ωB97M-V_eV": 3.54}, {"dissociative ionisation": "e⁻ + TiF4(SMe2) → TiF3(SMe2) + F⁺ + 2 e⁻", "eV": {"ωB97M-V": 22.7, "PBE0-D3(BJ)": 22.73, "r²SCAN-D4": 23.36, "B2GP-PLYP-D3(BJ)": 22.79}, "agreement": "They agree on its sign, and span 0.66 eV (3% of ωB97M-V's).", "of_which_eV": {"zero-point": -0.1, "spin–orbit": 0.0}, "dissociation_energy_of_TiF4(SMe2)⁺_into_these_in_ωB97M-V_eV": 13.85}, {"dissociative attachment": "e⁻ + TiF4(SMe2) → TiF3(SMe2)⁻ (rearranged) + F", "eV": {"ωB97M-V": 2.98, "PBE0-D3(BJ)": 2.99, "r²SCAN-D4": 3.06, "B2GP-PLYP-D3(BJ)": 2.94}, "agreement": "They agree on its sign, and span 0.12 eV (4% of ωB97M-V's).", "of_which_eV": {"zero-point": -0.19, "spin–orbit": 0.0}, "dissociation_energy_of_TiF4(SMe2)⁻_into_these_in_ωB97M-V_eV": 4.53}, {"dissociative attachment": "e⁻ + TiF4(SMe2) → TiF3(SMe2) + F⁻", "eV": {"ωB97M-V": 1.94, "PBE0-D3(BJ)": 2.08, "r²SCAN-D4": 2.55, "B2GP-PLYP-D3(BJ)": 2.07}, "agreement": "They agree on its sign, and span 0.61 eV (31% of ωB97M-V's).", "of_which_eV": {"zero-point": -0.1, "spin–orbit": 0.0}, "dissociation_energy_of_TiF4(SMe2)⁻_into_these_in_ωB97M-V_eV": 3.5}, {"ion pair": "e⁻ + TiF4(SMe2) → TiF3(SMe2)⁺ + F⁻ + e⁻", "eV": {"ωB97M-V": 9.06, "PBE0-D3(BJ)": 8.99, "r²SCAN-D4": 9.09, "B2GP-PLYP-D3(BJ)": 8.98}, "agreement": "They agree on its sign, and span 0.11 eV (1% of ωB97M-V's).", "of_which_eV": {"zero-point": -0.06, "spin–orbit": 0.0}}]}, {"parts": [{"species": "TiF4", "name": "titanium tetrafluoride", "spins": {"TiF4": "singlet", "TiF4⁺": "doublet", "TiF4⁻": "doublet"}, "in_ωB97M-V_eV": {"adiabatic ionisation energy": 14.38, "adiabatic electron affinity": 1.76}}, {"species": "Me2S", "name": "dimethyl sulfide", "spins": {"Me2S": "singlet", "Me2S⁺": "doublet"}, "in_ωB97M-V_eV": {"adiabatic ionisation energy": 8.57}, "notes": ["No form of Me2S⁻ was found that holds its electron and lies less than 1 eV above Me2S, in ωB97X-D3(BJ) and without zero-point energy."]}], "thresholds": [{"bond dissociation energy at 0 K": "TiF4(SMe2) → TiF4 + Me2S", "eV": {"ωB97M-V": 0.52, "PBE0-D3(BJ)": 0.54, "r²SCAN-D4": 0.58, "B2GP-PLYP-D3(BJ)": 0.59}, "agreement": "They agree on its sign, and span 0.07 eV (13% of ωB97M-V's).", "of_which_eV": {"zero-point": -0.05, "spin–orbit": 0.0}}, {"dissociative ionisation": "e⁻ + TiF4(SMe2) → TiF4⁺ + Me2S + 2 e⁻", "eV": {"ωB97M-V": 14.9, "PBE0-D3(BJ)": 14.85, "r²SCAN-D4": 14.89, "B2GP-PLYP-D3(BJ)": 15.0}, "agreement": "They agree on its sign, and span 0.15 eV (1% of ωB97M-V's).", "of_which_eV": {"zero-point": -0.09, "spin–orbit": 0.0}, "dissociation_energy_of_TiF4(SMe2)⁺_into_these_in_ωB97M-V_eV": 6.04}, {"dissociative ionisation": "e⁻ + TiF4(SMe2) → TiF4 + Me2S⁺ + 2 e⁻", "eV": {"ωB97M-V": 9.09, "PBE0-D3(BJ)": 8.98, "r²SCAN-D4": 8.96, "B2GP-PLYP-D3(BJ)": 9.11}, "agreement": "They agree on its sign, and span 0.15 eV (2% of ωB97M-V's).", "of_which_eV": {"zero-point": -0.09, "spin–orbit": 0.0}, "dissociation_energy_of_TiF4(SMe2)⁺_into_these_in_ωB97M-V_eV": 0.23}, {"dissociative attachment": "e⁻ + TiF4(SMe2) → TiF4⁻ + Me2S", "eV": {"ωB97M-V": -1.24, "PBE0-D3(BJ)": -1.03, "r²SCAN-D4": -0.57, "B2GP-PLYP-D3(BJ)": -1.04}, "agreement": "They agree on its sign, and span 0.67 eV (54% of ωB97M-V's).", "of_which_eV": {"zero-point": -0.11, "spin–orbit": 0.0}, "dissociation_energy_of_TiF4(SMe2)⁻_into_these_in_ωB97M-V_eV": 0.32}, {"ion pair": "e⁻ + TiF4(SMe2) → TiF4⁻ + Me2S⁺ + e⁻", "eV": {"ωB97M-V": 7.33, "PBE0-D3(BJ)": 7.41, "r²SCAN-D4": 7.81, "B2GP-PLYP-D3(BJ)": 7.48}, "agreement": "They agree on its sign, and span 0.48 eV (7% of ωB97M-V's).", "of_which_eV": {"zero-point": -0.15, "spin–orbit": 0.0}}]}], "notes": ["In ωB97M-V the lowest dissociative ionisation here is e⁻ + TiF4(SMe2) → TiF4 + Me2S⁺ + 2 e⁻, at 9.09 eV. It's the lowest in the other methods too.", "In ωB97M-V the lowest dissociative attachment here is e⁻ + TiF4(SMe2) → TiF4⁻ + Me2S, at -1.24 eV. It's the lowest in the other methods too."]}, "structures": [{"species": "TiF4(SMe2)", "spin": "singlet", "in_ωB97X-D3(BJ)": {"parts": [{"part": "Ti", "count": 1, "Hirshfeld_charge_e": 0.67}, {"part": "F", "count": 3, "distances_Å": {"Ti–F": 1.76}, "Hirshfeld_charge_e": -0.23}, {"part": "F", "count": 1, "distances_Å": {"Ti–F": 1.77}, "Hirshfeld_charge_e": -0.23}, {"part": "SMe2", "count": 1, "distances_Å": {"Ti–S": 2.673}, "Hirshfeld_charge_e": 0.27}], "angles_degrees": {"F–Ti–F": [99, 116, 120], "F–Ti–S": [80, 82, 178]}, "zero_point_energy_eV": 2.39, "atoms_Å": "Ti 0.000 0.000 0.000; F 0.598 -1.529 0.637; F -0.133 0.907 1.514; F -1.521 -0.560 -0.703; F 1.367 0.423 -1.039; C 0.283 3.461 -0.346; S -0.890 2.296 -1.040; C -2.335 2.619 -0.028; H 1.248 3.271 -0.834; H -0.035 4.492 -0.556; H 0.382 3.302 0.737; H -2.718 3.630 -0.225; H -2.089 2.501 1.036; H -3.097 1.880 -0.313"}}, {"species": "TiF4(SMe2)⁺", "spin": "doublet", "⟨S²⟩_in_ωB97M-V": 0.75, "starts_relaxed": {"by the learned potential": 24, "by DFT": 3}, "in_ωB97X-D3(BJ)": {"parts": [{"part": "Ti", "count": 1, "Hirshfeld_charge_e": 0.86, "Hirshfeld_spin": 0.0}, {"part": "F", "count": 3, "distances_Å": {"Ti–F": 1.73}, "Hirshfeld_charge_e": -0.19, "Hirshfeld_spin": 0.0}, {"part": "F", "count": 1, "distances_Å": {"Ti–F": 1.794}, "Hirshfeld_charge_e": -0.23, "Hirshfeld_spin": 0.02}, {"part": "SMe2", "count": 1, "distances_Å": {"Ti–S": 4.538}, "Hirshfeld_charge_e": 0.93, "Hirshfeld_spin": 0.98}], "angles_degrees": {"F–Ti–F": [107, 108, 111], "F–Ti–S": [12, 96, 112, 115]}, "zero_point_energy_eV": 2.326, "atoms_Å": "Ti 0.000 0.000 0.000; F -1.448 -0.589 0.742; F 1.395 -0.392 0.945; F 0.160 -0.594 -1.617; F -0.111 1.788 -0.100; C -1.186 4.700 0.559; S 0.534 4.502 0.207; C 0.586 4.521 -1.559; H -1.733 3.857 0.107; H -1.534 5.650 0.121; H -1.309 4.707 1.650; H 0.194 5.488 -1.917; H 1.631 4.390 -1.869; H -0.043 3.700 -1.938"}}, {"species": "TiF4(SMe2)⁻", "spin": "doublet", "⟨S²⟩_in_ωB97M-V": 0.75, "starts_relaxed": {"by the learned potential": 24, "by DFT": 3}, "in_ωB97X-D3(BJ)": {"parts": [{"part": "Ti", "count": 1, "Hirshfeld_charge_e": 0.46, "Hirshfeld_spin": 0.9}, {"part": "F", "count": 3, "distances_Å": {"Ti–F": 1.87}, "Hirshfeld_charge_e": -0.34, "Hirshfeld_spin": 0.03}, {"part": "F", "count": 1, "distances_Å": {"Ti–F": 1.858}, "Hirshfeld_charge_e": -0.36, "Hirshfeld_spin": 0.02}, {"part": "SMe2", "count": 1, "distances_Å": {"Ti–S": 4.645}, "Hirshfeld_charge_e": -0.07, "Hirshfeld_spin": 0.0}], "angles_degrees": {"F–Ti–F": [103, 104, 121, 124], "F–Ti–S": [64, 91, 145]}, "zero_point_energy_eV": 2.314, "atoms_Å": "Ti 0.000 0.000 0.000; F -1.861 -0.070 -0.175; F 0.322 1.814 0.268; F 0.374 -1.320 1.253; F 1.127 -0.418 -1.434; C -0.982 1.867 -2.921; S -1.660 0.862 -4.251; C -1.555 -0.754 -3.465; H -1.593 1.777 -2.013; H -0.988 2.913 -3.259; H 0.051 1.566 -2.695; H -0.511 -0.996 -3.220; H -2.151 -0.773 -2.541; H -1.951 -1.493 -4.179"}}], "run_times": ["ωB97X-D3(BJ) relaxations of a neutral species, with its vibrations, and its single points in four functionals and with spin–orbit coupling, and its ions at that structure, its Hartree–Fock orbitals and its dipole in small fields, in PySCF, 2 runs (13 to 14 atoms): 627 to 1,058 s each on 8 vCPUs (AMD EPYC).", "search over the ions' shapes, conformers and spins, with the learned potential OrbMol-v2, 4 runs (5 to 14 atoms): 18 to 65 s each on 4 vCPUs (AMD EPYC, Intel Xeon).", "ωB97X-D3(BJ) relaxations of a cation, with its vibrations, and its single points in four functionals and with spin–orbit coupling, in PySCF, 2 runs (13 to 14 atoms): 748 to 1,226 s each on 8 vCPUs (AMD EPYC, Intel Xeon).", "ωB97X-D3(BJ) relaxations of an anion, with its vibrations, and its single points in four functionals and with spin–orbit coupling, in PySCF, 3 runs (13 to 14 atoms): 642 to 2,005 s each on 8 vCPUs (AMD EPYC, Intel Xeon).", "search over shapes, conformers and spins, with the learned potential OrbMol-v2 (13 atoms): 47 s on 4 vCPUs (AMD EPYC).", "ωB97X-D3(BJ) relaxations of an anion, with a single point in ωB97M-V, in PySCF (13 atoms): 159 s on 4 vCPUs (AMD EPYC).", "ωB97X-D3(BJ) relaxations of an anion, with its vibrations, and its single points in four functionals and with spin–orbit coupling, in PySCF, 3 runs (1 to 13 atoms): 13 to 1,844 s each on 4 vCPUs (AMD EPYC, Intel Xeon).", "ωB97X-D3(BJ) relaxations of a neutral species, with its vibrations, and its single points in four functionals and with spin–orbit coupling, and its ions at that structure, its Hartree–Fock orbitals and its dipole in small fields, in PySCF, 3 runs (1 to 9 atoms): 14 to 667 s each on 4 vCPUs (AMD EPYC).", "ωB97X-D3(BJ) relaxations of a cation, with its vibrations, and its single points in four functionals and with spin–orbit coupling, in PySCF, 3 runs (1 to 9 atoms): 10 to 515 s each on 4 vCPUs (AMD EPYC).", "ωB97X-D3(BJ) relaxations of an anion, in PySCF (9 atoms): 109 s on 4 vCPUs (AMD EPYC)."]}